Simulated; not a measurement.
{"formula": "Mg5GaAl2", "space_group": "Cmcm", "property": "electric field gradients and quadrupole couplings", "method": {"name": "r²SCAN", "program": "dft", "known_error": "In our tests on 74 crystals, 83 quadrupole couplings of various elements lay typically 10% from the measured ones, and within 25% four times in five, though small ones can be far off."}, "notes": ["The gradients are for atoms at rest. Vzz is the tensor's principal value of largest size. A coupling is the size of eQVzz/h, for the isotope's tabulated quadrupole moment Q (Stone, IAEA, INDC(NDS)-0833, 2021). A site's number counts its element's sites in the structure's order."], "caution": "Some of these results are doubtful; see the notes after them.", "structure": {"cell": {"a": 3.174, "b": 11.098, "c": 18.099}, "sites": [["Mg", "4c", 0, 0.0777, 0.25], ["Mg", "8f", 0, 0.1369, 0.0145], ["Mg", "8f", 0, 0.4657, 0.1163], ["Ga", "4c", 0, 0.3401, 0.25], ["Al", "8f", 0, 0.265, 0.6399]], "relaxed_in": "r²SCAN", "starting_structure": "a calculated one from the Alexandria database"}, "values": {"sites": {"Mg1": {"Vzz_1e21_V_per_m2": -0.16, "asymmetry": 0.4, "isotope": "25Mg", "quadrupole_coupling_size_MHz": 0.778, "highest_NQR_line_MHz": 0.227}, "Mg2": {"Vzz_1e21_V_per_m2": -0.24, "asymmetry": 0.84, "isotope": "25Mg", "quadrupole_coupling_size_MHz": 1.15, "highest_NQR_line_MHz": 0.312}, "Mg3": {"Vzz_1e21_V_per_m2": -0.07, "asymmetry": 0.93, "isotope": "25Mg", "quadrupole_coupling_size_MHz": 0.32, "highest_NQR_line_MHz": 0.086}, "Ga": {"Vzz_1e21_V_per_m2": 4.84, "asymmetry": 0.05, "isotope": "69Ga", "quadrupole_coupling_size_MHz": 20.0, "highest_NQR_line_MHz": 10.0}, "Al": {"Vzz_1e21_V_per_m2": 1.04, "asymmetry": 0.27, "Vzz_axis": "along a", "isotope": "27Al", "quadrupole_coupling_size_MHz": 3.69, "highest_NQR_line_MHz": 1.09}}}, "ground_state": {"method": "r²SCAN", "program": "dft", "energy_above_hull_meV_per_atom": 91, "magnetic_order": "none"}, "notes_on_the_results": {"notes": ["At Al, a coarser mesh of k-points changes the gradient by 6%.", "By Löwdin's projections, Al's p orbital along the axis of Vzz holds 0.77 electrons, and the two across it 1.05 each on average. These counts move charge from anions to cations, so they compare only between sites with like neighbours, and to about 0.03 electron. In our tests such counts followed large changes of a gradient, but not always those of about 10%.", "At Mg1, Mg2, Mg3 and Ga, a coarser mesh of k-points may change the gradient by up to a quarter, or by 0.04 × 10²¹ V/m² where it is small.", "Where the asymmetry is near 1, Vzz's sign and axis say little.", "The remaining notes are on the crystal's structure and ground state.", "The crystal's relaxation moved far from the starting structure."]}, "run_times": {"this_property": ["r²SCAN single point with electric field gradients, 2 runs (16 atoms): 12 s (320 k-points) and 17 s (588 k-points) on 16 vCPUs.", "r²SCAN single point (16 atoms, 320 k-points): 18 s on 16 vCPUs (Intel Xeon).", "Together these used 13 vCPU-minutes."]}}